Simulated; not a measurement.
{"formula": "Nb3Ir", "space_group": "Pm-3n", "property": "relaxed structure and ground state", "method": {"name": "revPBE", "program": "dft", "in_general": "The crystal is relaxed with density functional theory in a plane-wave PAW code, using revPBE, a GGA functional, with spin. DFT starts from a learned potential's guess (PET-MAD or PET-OMat) where that lies near the starting structure, and from the starting structure too where the guess goes far. A few collinear magnetic orders are tried wherever a moment survives, and the relaxation keeps the starting symmetry unless such an order lowers it. All this is at 0 K, for perfectly ordered crystals, without zero-point energy, spin–orbit coupling, a Hubbard U or long-range dispersion forces."}, "values": {"volume_Å3_per_atom": 17.39, "density_g_per_cm3": 11.24, "formation_energy_eV_per_atom": -0.435, "band_gap_eV": 0.0, "magnetic_order": "none"}, "structure": {"cell": {"a": 5.182}, "sites": [["Nb", "6c", 0.25, 0, 0.5], ["Ir", "2a", 0, 0, 0]], "relaxed_in": "revPBE", "starting_structure": "a measured one from the Crystallography Open Database", "before_relaxation": {"space_group": "Pm-3n", "cell": {"a": 5.131}, "sites": [["Nb", "6c", 0.25, 0, 0.5], ["Ir", "2a", 0, 0, 0]]}}, "measured": ["Measured at an unlisted temperature: a = 5.131 Å (Geller et al., Journal of the American Chemical Society 77, 1502, 1955; COD 4124664). The relaxed volume is 3.0% larger."], "notes_on_the_results": {"notes": ["Relaxed Nb₃Ir: space group Pm-3n, 8 atoms in the primitive cell, 17.39 Å³ per atom, 11.24 g/cm³", "Neighbours: Nb has 10 Nb (2 at 2.59 and 8 at 3.17 Å) and 4 Ir at 2.90 Å. Ir has 12 Nb at 2.90 Å [icosahedron].", "Formation energy: −0.435 eV per atom, from bcc Nb (space group Im-3m) and fcc Ir (space group Fm-3m).", "Magnetism: no moments. No lower state came from starting with parallel or opposed spins.", "Band gap (revPBE): none, so it is a metal. The density of states at the Fermi level, averaged over about 0.1 eV, is 0.65 per eV per atom."]}, "run_times": {"this_calculation": ["revPBE single point, 10 runs: from 6 s (8 atoms, 5×5×5 k-mesh, spin-polarised) to 41 s (16 atoms, 128 k-points, spin-polarised, light settings) on 4 vCPUs, summing to 2.1 min.", "revPBE relaxation (8 atoms, 7×7×7 k-mesh, 5 steps): 11 s on 4 vCPUs (AMD EPYC).", "revPBE single point with band energies (8 atoms, 500 k-points, bands at 78 k-points): 9 s on 4 vCPUs (Intel Xeon).", "Together these used 9.6 vCPU-minutes."]}}